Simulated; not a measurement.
{"formula": "Ti5Pd9P7", "space_group": "Amm2", "property": "electric field gradients and quadrupole couplings", "method": {"name": "r²SCAN", "program": "dft", "known_error": "In our tests on 74 crystals, 83 quadrupole couplings of various elements lay typically 10% from the measured ones, and within 25% four times in five, though small ones can be far off."}, "notes": ["The gradients are for atoms at rest. Vzz is the tensor's principal value of largest size. A coupling is the size of eQVzz/h, for the isotope's tabulated quadrupole moment Q (Stone, IAEA, INDC(NDS)-0833, 2021). A site's number counts its element's sites in the structure's order."], "caution": "Some of these results are doubtful; see the notes after them.", "values": {"sites": {"Ti1": {"Vzz_1e21_V_per_m2": 1.37, "asymmetry": 0.81, "Vzz_axis": "along b", "isotope": "49Ti", "quadrupole_coupling_size_MHz": 8.15, "highest_NQR_line_MHz": 1.63}, "Ti2": {"Vzz_1e21_V_per_m2": 1.49, "asymmetry": 0.93, "Vzz_axis": "at 60° to its shortest bond (to P)", "isotope": "49Ti", "quadrupole_coupling_size_MHz": 8.87, "highest_NQR_line_MHz": 1.72}, "Ti3": {"Vzz_1e21_V_per_m2": -1.96, "asymmetry": 0.66, "Vzz_axis": "towards a neighbouring P", "isotope": "49Ti", "quadrupole_coupling_size_MHz": 11.7, "highest_NQR_line_MHz": 2.39}, "Pd1": {"Vzz_1e21_V_per_m2": null}, "Pd2": {"Vzz_1e21_V_per_m2": null}, "Pd3": {"Vzz_1e21_V_per_m2": null}, "Pd4": {"Vzz_1e21_V_per_m2": null}, "Pd5": {"Vzz_1e21_V_per_m2": null}, "P1": {"Vzz_1e21_V_per_m2": -3.28, "asymmetry": 0.91}, "P2": {"Vzz_1e21_V_per_m2": 3.08, "asymmetry": 0.36}, "P3": {"Vzz_1e21_V_per_m2": 4.59, "asymmetry": 0.12}, "P4": {"Vzz_1e21_V_per_m2": 5.05, "asymmetry": 0.94}}}, "structure": {"cell": {"a": 3.649, "b": 26.096, "c": 6.395}, "sites": [["Ti", "2a", 0, 0, 0], ["Ti", "4d", 0, 0.0873, 0.3709], ["Ti", "4e", 0.5, 0.2299, 0.7439], ["Pd", "2b", 0.5, 0, 0.3552], ["Pd", "4d", 0, 0.1421, 0.8024], ["Pd", "4d", 0, 0.1967, 0.4171], ["Pd", "4e", 0.5, 0.0593, 0.728], ["Pd", "4e", 0.5, 0.1547, 0.1403], ["P", "2a", 0, 0, 0.6074], ["P", "4d", 0, 0.2165, 0.0335], ["P", "4e", 0.5, 0.0654, 0.095], ["P", "4e", 0.5, 0.1437, 0.5519]], "relaxed_in": "r²SCAN", "starting_structure": "a guess, made by putting other elements into another crystal's structure, and relaxing or resizing it with learned potentials"}, "ground_state": {"method": "r²SCAN", "program": "dft", "energy_above_hull_meV_per_atom": 9, "magnetic_order": "none"}, "notes_on_the_results": {"notes": ["In 10²¹ V/m², Vzz comes out as +3.06 (asymmetry 0.60) at Pd1, −1.81 (asymmetry 0.66) at Pd2, −1.19 (asymmetry 0.83) at Pd3, −4.07 (asymmetry 0.14) at Pd4 and −2.43 (asymmetry 0.87) at Pd5. That isn't given as a value, since it's what is left of large parts that cancel, on which our codes have disagreed.", "At P1, P2, P3 and P4, a coarser mesh of k-points may change the gradient by up to a quarter, or by 0.04 × 10²¹ V/m² where it is small.", "Where the asymmetry is near 1, Vzz's sign and axis say little."]}, "run_times": {"this_property": ["r²SCAN single point with electric field gradients, 2 runs (21 atoms): 52 s (280 k-points) and 1.7 min (640 k-points) on 16 vCPUs (Intel Xeon)."]}}